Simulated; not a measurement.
{"material": "amorphous Dy₀.₇Ga₀.₃O₁.₅ on GaN", "family": "amorphous insulators on GaN and silicon carbide", "design": {"channel": "GaN", "host": "Dy", "guest": "Ga", "share": 0.3, "nitrogen": 0}, "what": "one cell of amorphous Dy₀.₇Ga₀.₃O₁.₅", "formula": "Dy28Ga12O60", "method": "Quenched from the melt with the learned potential PET-MAD, which also gave the vibrations, and relaxed with its cell in r²SCAN (our DFT code). The gap with vibrations is from one snapshot, so its difference from the gap at rest is noisy. A gap is at Γ. It passes over one filled level for every 20 anions, and up to as many empty ones that are spread over fewer than ten atoms. The optical permittivity is from r²SCAN in VASP.", "check_against_measurements": {"summary": "Barriers for holes were compared with 18 photoemission values from three groups, mostly of simple oxides on GaN. A change of insulator within one group's values was 0.63 eV off, against 1.03 eV for predicting no change, but among the metal oxides alone it was hardly better than predicting no change. Barriers for electrons failed the same check (1.6 eV off, no better than no change), and oxynitrides, the interface's own dipole and the other properties are unchecked.", "properties": {"barrier for holes": {"bar": "missed, with an error in a change of 0.63 eV, where 0.5 was allowed and predicting no change gives 1.03", "least_change_taken_as_resolved": "0.65 eV"}}, "failed": {"barrier for electrons": "an error in a change of 1.63 eV, against a bar of 0.50 and 1.60 for predicting no change"}}, "caveats": ["The learned potential treated Dy as Y. DFT has Dy with its 4f shell in the core, so the edges leave out any 4f levels.", "The hybrid's gaps of these glasses can miss those of real films by about 2 eV either way. Silica's is 9.9 eV against a measured 8.9 (Afanas'ev and Stesmans, 2000), and MgO's barriers on GaN are 2.3 eV for holes and 0.1 for electrons, against a measured 1.2 and 2.8 (Supardan and colleagues, 2019)."], "caution": "Some of these results are doubtful; see the notes after them.", "quench_ps": 13.8, "partly_crystallised": false, "density_g_cm3": 7.49, "optical_permittivity_zz": 3.719, "gap_ev": {"r2scan": 3.728, "hse06": 4.756, "dielectric_dependent_pbe0": 5.668, "dielectric_dependent_pbe0_with_vibrations": 5.46}, "cations": {"Dy": {"anions_around": 6.393, "median_bond_angstrom": 2.292}, "Ga": {"anions_around": 4.167, "median_bond_angstrom": 1.866}}, "largest_force_left_ev_angstrom": 0.033, "structure_from_learned_potential": {"lattice_angstrom": [[11.201, 0.0, 0.0], [0.0, 11.201, 0.0], [0.0, 0.0, 11.201]], "sites_fractional": [["O", 0.0728, 0.6773, 0.4006], ["Dy", 0.477, 0.2783, 0.7125], ["Dy", 0.5434, 0.7807, 0.9431], ["O", 0.6236, 0.5895, 0.3296], ["Dy", 0.6542, 0.1654, 0.464], ["O", 0.8008, 0.2161, 0.8717], ["Ga", 0.7753, 0.3065, 0.7431], ["Dy", 0.4403, 0.4571, 0.0044], ["O", 0.679, 0.9253, 0.8669], ["Ga", 0.3028, 0.6162, 0.7847], ["Dy", 0.4268, 0.9608, 0.2925], ["O", 0.5858, 0.0828, 0.2962], ["O", 0.3786, 0.2973, 0.3075], ["O", 0.2054, 0.5846, 0.6515], ["O", 0.3566, 0.5906, 0.4245], ["Dy", 0.8865, 0.9512, 0.461], ["O", 0.5577, 0.1246, 0.805], ["O", 0.8376, 0.9883, 0.6532], ["Dy", 0.4401, 0.9979, 0.6641], ["O", 0.5885, 0.4207, 0.1242], ["O", 0.5926, 0.1134, 0.0457], ["Dy", 0.9543, 0.7806, 0.2361], ["O", 0.6409, 0.3314, 0.3631], ["O", 0.2326, 0.7295, 0.8959], ["O", 0.2845, 0.4736, 0.1297], ["O", 0.6669, 0.6425, 0.8861], ["O", 0.3242, 0.1461, 0.7667], ["O", 0.1452, 0.2401, 0.6043], ["O", 0.9472, 0.8258, 0.8522], ["Dy", 0.0721, 0.4352, 0.7303], ["Ga", 0.5883, 0.7004, 0.2095], ["Ga", 0.2588, 0.5012, 0.5218], ["O", 0.8228, 0.0419, 0.0409], ["O", 0.8348, 0.7534, 0.4331], ["O", 0.0707, 0.0307, 0.768], ["O", 0.0842, 0.2789, 0.8468], ["Ga", 0.2623, 0.8756, 0.8195], ["O", 0.2715, 0.0548, 0.1847], ["Dy", 0.2349, 0.8597, 0.0967], ["Ga", 0.5943, 0.5543, 0.7616], ["O", 0.0594, 0.9327, 0.37], ["O", 0.0498, 0.9064, 0.1219], ["O", 0.046, 0.1669, 0.0726], ["Dy", 0.2211, 0.2754, 0.1553], ["Dy", 0.3155, 0.6298, 0.2415], ["O", 0.4504, 0.917, 0.0939], ["Ga", 0.7105, 0.8969, 0.7092], ["Dy", 0.997, 0.2724, 0.4776], ["Dy", 0.9105, 0.1275, 0.2104], ["O", 0.6032, 0.9214, 0.5788], ["Dy", 0.1994, 0.8296, 0.4792], ["Ga", 0.962, 0.6914, 0.5236], ["O", 0.7496, 0.7427, 0.668], ["Dy", 0.6435, 0.7375, 0.4895], ["O", 0.6021, 0.5557, 0.5777], ["O", 0.2772, 0.8756, 0.6555], ["Dy", 0.1384, 0.5543, 0.0066], ["Ga", 0.1679, 0.038, 0.3097], ["O", 0.2897, 0.8189, 0.2948], ["O", 0.9108, 0.332, 0.6444], ["O", 0.6669, 0.2938, 0.6185], ["O", 0.8878, 0.5982, 0.2044], ["Dy", 0.5373, 0.2472, 0.1866], ["Dy", 0.9466, 0.3155, 0.9903], ["O", 0.8556, 0.1423, 0.4221], ["O", 0.1067, 0.1914, 0.3243], ["Dy", 0.0063, 0.0014, 0.9626], ["O", 0.4591, 0.6558, 0.1084], ["Dy", 0.505, 0.454, 0.4294], ["Dy", 0.8468, 0.6494, 0.8196], ["Ga", 0.9724, 0.9123, 0.7178], ["Dy", 0.7521, 0.4525, 0.2314], ["Dy", 0.2962, 0.2247, 0.4679], ["Dy", 0.0373, 0.5095, 0.2897], ["O", 0.7535, 0.4726, 0.7561], ["O", 0.3738, 0.3855, 0.5667], ["O", 0.3856, 0.2604, 0.045], ["O", 0.2188, 0.9784, 0.943], ["Dy", 0.7854, 0.4684, 0.5576], ["O", 0.4267, 0.9102, 0.8407], ["O", 0.9389, 0.5773, 0.634], ["Dy", 0.6763, 0.9597, 0.1532], ["O", 0.2841, 0.0201, 0.4353], ["O", 0.8287, 0.2902, 0.1526], ["O", 0.5642, 0.8226, 0.3226], ["O", 0.5186, 0.4221, 0.8273], ["Dy", 0.4119, 0.0775, 0.9573], ["O", 0.9834, 0.5081, 0.889], ["O", 0.065, 0.4082, 0.1215], ["O", 0.8919, 0.4248, 0.3949], ["O", 0.6824, 0.7741, 0.1004], ["Ga", 0.6937, 0.0922, 0.914], ["O", 0.1395, 0.6768, 0.159], ["O", 0.4581, 0.6596, 0.785], ["Ga", 0.1605, 0.1675, 0.753], ["O", 0.1485, 0.4156, 0.4357], ["O", 0.0234, 0.835, 0.5828], ["O", 0.4697, 0.1561, 0.5442], ["O", 0.2597, 0.4828, 0.8705], ["O", 0.8323, 0.9446, 0.2711]]}, "structure_after_r2scan": {"lattice_angstrom": [[11.128, -0.24, -0.07], [-0.24, 11.507, -0.101], [-0.07, -0.101, 10.994]], "sites_fractional": [["O", 0.0472, 0.6968, 0.401], ["Dy", 0.481, 0.2747, 0.717], ["Dy", 0.5386, 0.7779, 0.9348], ["O", 0.6357, 0.5785, 0.3287], ["Dy", 0.6596, 0.1672, 0.4687], ["O", 0.7973, 0.2234, 0.8735], ["Ga", 0.7795, 0.3174, 0.7481], ["Dy", 0.4498, 0.4512, 0.0102], ["O", 0.6718, 0.9264, 0.8693], ["Ga", 0.3133, 0.6089, 0.7885], ["Dy", 0.4289, 0.9475, 0.2962], ["O", 0.5881, 0.0756, 0.297], ["O", 0.3869, 0.294, 0.3138], ["O", 0.2138, 0.5727, 0.6548], ["O", 0.3721, 0.5827, 0.4233], ["Dy", 0.8795, 0.9614, 0.4546], ["O", 0.55, 0.1192, 0.8028], ["O", 0.8156, 0.9961, 0.6478], ["Dy", 0.4252, 0.9972, 0.6591], ["O", 0.5937, 0.408, 0.1331], ["O", 0.5875, 0.1134, 0.0419], ["Dy", 0.8982, 0.7779, 0.2214], ["O", 0.6514, 0.3259, 0.3701], ["O", 0.2403, 0.7183, 0.899], ["O", 0.3036, 0.475, 0.1448], ["O", 0.6752, 0.6538, 0.8819], ["O", 0.3171, 0.1454, 0.7681], ["O", 0.1465, 0.2508, 0.6039], ["O", 0.9422, 0.8393, 0.845], ["Dy", 0.0698, 0.4429, 0.7275], ["Ga", 0.6092, 0.6872, 0.2072], ["Ga", 0.2723, 0.4967, 0.5228], ["O", 0.8205, 0.0483, 0.0359], ["O", 0.8116, 0.7668, 0.4207], ["O", 0.0477, 0.0559, 0.7729], ["O", 0.0913, 0.2957, 0.8494], ["Ga", 0.2571, 0.8606, 0.8204], ["O", 0.2777, 0.0333, 0.1827], ["Dy", 0.2133, 0.8461, 0.1043], ["Ga", 0.6018, 0.5533, 0.7617], ["O", 0.053, 0.9543, 0.3657], ["O", 0.0286, 0.8793, 0.1144], ["O", 0.0514, 0.1649, 0.0768], ["Dy", 0.2288, 0.2904, 0.1677], ["Dy", 0.3484, 0.6446, 0.2427], ["O", 0.4635, 0.9055, 0.0952], ["Ga", 0.6971, 0.8927, 0.7069], ["Dy", 0.0039, 0.2859, 0.4693], ["Dy", 0.9094, 0.1274, 0.2119], ["O", 0.5766, 0.9005, 0.5837], ["Dy", 0.1773, 0.8407, 0.4732], ["Ga", 0.9324, 0.71, 0.5226], ["O", 0.7531, 0.749, 0.6616], ["Dy", 0.6248, 0.7253, 0.494], ["O", 0.6058, 0.5479, 0.5784], ["O", 0.2583, 0.8737, 0.6551], ["Dy", 0.1528, 0.5441, 0.0103], ["Ga", 0.176, 0.0452, 0.3097], ["O", 0.2802, 0.816, 0.3015], ["O", 0.9125, 0.341, 0.6403], ["O", 0.6675, 0.2957, 0.6244], ["O", 0.8892, 0.5892, 0.1927], ["Dy", 0.5391, 0.2382, 0.1878], ["Dy", 0.955, 0.3096, 0.9945], ["O", 0.8617, 0.1496, 0.4207], ["O", 0.1297, 0.1963, 0.3313], ["Dy", 0.0046, 0.9979, 0.9661], ["O", 0.4867, 0.6446, 0.093], ["Dy", 0.5068, 0.442, 0.418], ["Dy", 0.8566, 0.6561, 0.816], ["Ga", 0.9555, 0.9327, 0.7147], ["Dy", 0.764, 0.4417, 0.2331], ["Dy", 0.3, 0.2199, 0.4747], ["Dy", 0.0482, 0.5335, 0.292], ["O", 0.7614, 0.4776, 0.7593], ["O", 0.3811, 0.3819, 0.5672], ["O", 0.385, 0.255, 0.0493], ["O", 0.2084, 0.9604, 0.9424], ["Dy", 0.785, 0.4654, 0.5532], ["O", 0.4204, 0.9074, 0.8385], ["O", 0.9314, 0.5905, 0.6276], ["Dy", 0.6695, 0.964, 0.1399], ["O", 0.2895, 0.0197, 0.4409], ["O", 0.8332, 0.2831, 0.1545], ["O", 0.533, 0.7867, 0.3186], ["O", 0.5272, 0.4235, 0.8287], ["Dy", 0.4012, 0.0693, 0.9603], ["O", 0.9922, 0.5176, 0.8872], ["O", 0.0733, 0.4085, 0.1281], ["O", 0.8997, 0.4326, 0.3929], ["O", 0.7161, 0.7763, 0.1227], ["Ga", 0.6891, 0.0956, 0.907], ["O", 0.1638, 0.6631, 0.163], ["O", 0.4673, 0.6603, 0.7751], ["Ga", 0.1555, 0.1803, 0.7551], ["O", 0.1512, 0.4271, 0.4301], ["O", 0.0026, 0.853, 0.5791], ["O", 0.4737, 0.1551, 0.5467], ["O", 0.2805, 0.481, 0.8799], ["O", 0.8192, 0.9572, 0.2676]]}, "notes_on_the_results": {"known_limit": "Against 12 measured cases on GaN and SiC, ten of this method's conduction edges were within about 0.8 eV, as often high as low. MgO's was about 3 eV too low, and that of an oxide of Al and Ti 1.5 eV too high. So a change in the barrier for electrons between insulators was no better than predicting none. Where our DFT code holds a lanthanide's 4f shell in the core, it uses pslibrary's PAW files with an added f projector. That projector was set by agreement with VASP, so a repeat in VASP isn't wholly independent. "}, "run_times": ["r²SCAN and HSE06 on the channel's crystal in our DFT code (4 atoms): 11 s on 16 vCPUs (Intel Xeon).", "melt, quench and vibrations of the glass with PET-MAD, 6 runs (100 atoms): 1,215 to 1,821 s each on 4 vCPUs (AMD EPYC, Intel Xeon).", "r²SCAN relaxation of the glass in our DFT code, 6 runs (100 atoms): 254 to 564 s each on 16 vCPUs (AMD EPYC, Intel Xeon).", "levels of the glass in our DFT code, once with HSE06 and twice with dielectric-dependent PBE0, 6 runs (100 atoms): 234 to 419 s each on 16 vCPUs (AMD EPYC).", "melt and quench of the insulator on the channel with PET-MAD, 10 runs (287 atoms): 783 to 1,581 s each on 16 vCPUs (AMD EPYC, Intel Xeon).", "r²SCAN relaxation of the stack in our DFT code, 10 runs (377 atoms): 575 to 820 s each on 16 vCPUs (AMD EPYC, Intel Xeon)."]}